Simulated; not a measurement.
{"material": "amorphous SiO₂/largely crystalline HfO₂ with an oxide layer of 75% Zr and 25% Na", "family": "dipole layers between amorphous silica and largely crystalline hafnia", "design": {"dopant": "Zr", "codopant": "Na", "share": 25}, "added_cations_1e14_per_cm2": {"Na": 1.81, "Zr": 5.44}, "method": "Learned potentials made this structure. NEP89 quenched the two films, and PET-MAD relaxed them, and then, with every mass set to 25 u, melted the middle of the stack at 5000 K, held it at 3200 K for 4.5 ps, cooled it to 1400 K in 9 ps and then to 100 K, and relaxed it. r²SCAN at 500 eV (PAW, Γ point, dipole correction) then relaxed it for up to 12 steps, towards 0.12 eV/Å. Atoms tagged 0 stayed where the potentials put them, and those tagged 2 moved as one body. The undoped stacks' and crystalline oxides' values were calculated beforehand in the DFT code, with the same PAW files. A threshold shift is the vacuum step of a blank, which is the same stack with a layer of HfO₂, less this stack's.", "check_against_measurements": "This method missed its check: for six elements, differences between mean shifts were 0.32 V off, where 0.25 was allowed and predicting no change gives 0.44. That supports a large change's direction, and not its size. The other quantities are unchecked. No measured shift was compared for Na. No measured shift was compared for Zr.", "limits": "There is no silicon channel, gate metal or fixed charge, and the layer was put at the interface by hand. The potentials have no explicit long-range electrostatics. PET-MAD's energies favour large dipoles more than r²SCAN's do, so it probably exaggerates differences between layers. The slab's free faces can set its gap. The melt's height is fixed by an assumed volume for each oxide, which the added thickness mostly repeats.", "note": "This is one small glass. Its step scatters from glass to glass by 0.6 to 1.2 V, depending on the layer, so only the mean of many is a prediction. A state's shares are as the DFT code divides it among the atoms, and another division would give other shares.", "zero_of_the_shifts": "The blank only adds HfO₂ to HfO₂, which should shift nothing, yet its vacuum step lies 0.26 ± 0.05 V from that of the stack with no layer, for an unknown cause. So the zero of these shifts is unsure by about that much, and those from the blank were mostly more negative than the measured ones.", "threshold_shift_of_all_cells_V": {"mean": -0.462, "standard_error": 0.076, "cells": 128, "mean_from_the_stack_with_no_layer": -0.198}, "r2SCAN": {"vacuum_step_hafnia_less_silica_eV": -1.084, "slab_gap_eV": 3.801, "highest_filled_state_shares": {"Si": 0.05, "O": 0.93, "Hf": 0.0, "Zr": 0.0, "Na": 0.02}, "lowest_empty_state_shares": {"Si": 0.0, "O": 0.39, "Hf": 0.59, "Zr": 0.02, "Na": 0.0}, "threshold_shift_V": -0.999, "largest_force_left_eV_per_angstrom": 0.046, "dopants": {"Na": {"effective_coordination_number": 4.23, "oxygen_bond_angstrom": 2.45, "share_of_its_oxygens_on_Si": 0.88, "share_of_its_oxygens_on_Hf": 0.12}, "Zr": {"effective_coordination_number": 4.99, "oxygen_bond_angstrom": 2.069, "share_of_its_oxygens_on_Si": 0.46, "share_of_its_oxygens_on_Hf": 0.5}}, "Si_O_Si_bridges": 39, "oxygens_on_one_Si": 17, "O_O_bonds": 0}, "structure_from_the_learned_potentials": {"cell_angstrom": [10.5, 10.5, 29.0], "elements": "Si Si Si O O Si O Si O O O O O Si O Si O Si O O O Si O O Si O O O O O Si Si Si O Si Si O Si O O O O Si O Si O O O O O Si Si O O O Si Si O O O Si O O Si O O O O O O O O Hf O O O Hf O O O O O O O O O O O Hf Hf O O O O Hf O Hf Hf Hf Hf Hf O O O O Hf O Hf O Hf Hf O O O O Hf O O Hf O Hf Hf Hf O O Hf Hf O Hf Hf O O O O Hf O O O O O O O O O Zr O O O O Zr O Na Zr Zr Zr O Na O O Zr O O O O O", "tags": "100000100111101010100010000011111100110000011010001111111110111101101000122212212212222111111221112121211212122211211122211221112212212111221221111111111111111111111", "positions_angstrom": [[4.207, 6.346, 12.019], [4.351, 6.326, 8.826], [2.448, 8.462, 7.978], [2.838, 4.144, 6.138], [7.627, 9.33, 5.28], [5.653, 1.527, 7.727], [5.054, 0.848, 9.086], [7.677, 0.293, 5.974], [6.146, 0.677, 6.408], [8.992, 4.714, 13.826], [5.587, 5.433, 12.163], [3.906, 6.366, 10.371], [4.562, 7.877, 12.534], [7.079, 5.138, 6.08], [7.888, 0.796, 11.899], [1.261, 4.443, 6.387], [5.513, 5.942, 17.997], [0.442, 7.311, 6.328], [3.124, 10.385, 10.98], [1.574, 8.473, 6.594], [0.241, 3.421, 5.586], [9.214, 2.897, 5.902], [8.562, 6.406, 12.247], [8.537, 1.519, 5.243], [8.112, 7.9, 5.91], [5.745, 7.101, 8.668], [7.882, 7.853, 7.531], [10.353, 6.924, 7.779], [1.825, 3.487, 10.5], [10.38, 1.619, 11.904], [0.217, 7.328, 9.351], [8.938, 1.793, 11.207], [8.318, 7.739, 11.088], [0.673, 5.924, 10.069], [7.291, 6.694, 8.52], [4.309, 4.074, 6.816], [7.888, 6.863, 14.788], [7.215, 9.851, 11.687], [3.362, 9.729, 8.326], [4.557, 2.524, 7.128], [8.149, 4.062, 5.518], [8.451, 0.153, 7.392], [8.473, 1.536, 8.26], [9.811, 8.046, 10.46], [3.824, 0.003, 9.646], [7.405, 5.312, 7.672], [1.453, 8.353, 9.239], [3.285, 7.091, 7.892], [7.002, 2.208, 8.33], [9.685, 7.836, 5.476], [4.887, 9.311, 13.183], [9.093, 6.359, 13.839], [7.897, 6.5, 9.984], [4.93, 7.638, 16.199], [8.285, 3.272, 11.33], [0.654, 1.312, 13.283], [3.182, 1.014, 14.295], [9.142, 1.319, 9.684], [2.251, 1.694, 13.124], [4.376, 4.826, 8.25], [4.596, 6.102, 16.701], [2.89, 5.956, 12.774], [8.209, 3.217, 18.989], [1.238, 4.527, 9.567], [0.984, 4.418, 8.007], [7.458, 2.364, 16.402], [5.916, 9.342, 14.412], [9.368, 2.627, 7.5], [0.082, 6.835, 14.19], [7.318, 6.586, 5.345], [1.026, 5.926, 5.75], [5.529, 4.662, 5.89], [1.192, 9.908, 19.587], [3.853, 6.337, 21.934], [6.34, 1.09, 23.693], [3.853, 9.836, 21.936], [6.348, 2.715, 19.54], [6.382, 6.337, 21.736], [1.135, 6.333, 21.757], [5.68, 4.533, 20.134], [6.339, 4.588, 23.691], [3.54, 1.083, 23.754], [0.218, 2.942, 18.245], [8.78, 8.085, 23.757], [1.094, 4.583, 23.714], [6.34, 8.093, 23.686], [9.109, 2.83, 21.942], [10.017, 1.365, 16.465], [6.356, 9.624, 19.43], [3.773, 1.094, 18.419], [5.124, 1.07, 20.049], [0.061, 4.646, 20.14], [8.064, 8.705, 12.501], [6.382, 9.844, 21.732], [2.391, 6.334, 23.337], [8.599, 9.862, 15.322], [1.622, 6.339, 19.722], [9.479, 4.651, 18.382], [10.227, 1.082, 22.237], [9.243, 1.374, 18.4], [7.632, 9.835, 23.321], [4.814, 9.874, 17.957], [1.136, 9.835, 21.756], [8.194, 6.131, 18.627], [7.345, 8.825, 17.683], [2.391, 2.832, 23.336], [9.842, 7.885, 16.573], [10.224, 4.582, 22.239], [5.16, 8.013, 20.06], [7.632, 6.334, 23.324], [2.391, 9.834, 23.337], [9.109, 9.833, 21.94], [2.249, 10.259, 17.86], [2.475, 1.125, 19.981], [6.384, 2.833, 21.734], [1.617, 3.016, 19.727], [2.245, 1.12, 15.622], [5.656, 10.14, 12.013], [7.632, 2.831, 23.323], [3.54, 8.084, 23.753], [4.971, 4.586, 22.218], [3.322, 8.53, 17.333], [6.406, 6.44, 19.651], [1.137, 2.828, 21.755], [3.855, 2.835, 21.938], [9.12, 8.004, 18.513], [5.65, 3.003, 15.767], [2.663, 4.692, 19.815], [4.97, 8.088, 22.215], [4.972, 1.086, 22.217], [3.53, 10.002, 13.789], [1.096, 8.085, 23.714], [8.778, 4.581, 23.755], [0.041, 8.085, 20.07], [10.225, 8.084, 22.239], [7.714, 8.196, 20.011], [10.396, 1.099, 20.067], [10.066, 9.912, 18.204], [1.096, 1.086, 23.714], [8.782, 1.081, 23.756], [1.623, 4.591, 15.655], [9.11, 6.334, 21.945], [3.538, 4.586, 23.752], [2.622, 2.683, 17.864], [1.012, 6.498, 16.043], [6.901, 3.394, 14.094], [9.578, 4.308, 16.398], [0.473, 10.334, 13.904], [4.855, 4.82, 15.764], [1.234, 2.788, 16.334], [2.461, 8.127, 19.193], [1.789, 8.153, 12.885], [7.336, 4.574, 12.479], [10.466, 9.82, 15.852], [8.781, 3.043, 15.102], [7.371, 8.981, 10.308], [1.959, 4.023, 12.757], [7.512, 0.803, 19.207], [4.513, 1.838, 14.685], [7.182, 8.528, 15.631], [0.12, 2.488, 14.302], [0.435, 6.173, 18.077], [5.259, 2.485, 17.813], [1.822, 8.41, 15.936], [3.012, 6.406, 17.162]]}, "structure_after_r2SCAN": {"cell_angstrom": [10.5, 10.5, 29.0], "elements": "Si Si Si O O Si O Si O O O O O Si O Si O Si O O O Si O O Si O O O O O Si Si Si O Si Si O Si O O O O Si O Si O O O O O Si Si O O O Si Si O O O Si O O Si O O O O O O O O Hf O O O Hf O O O O O O O O O O O Hf Hf O O O O Hf O Hf Hf Hf Hf Hf O O O O Hf O Hf O Hf Hf O O O O Hf O O Hf O Hf Hf Hf O O Hf Hf O Hf Hf O O O O Hf O O O O O O O O O Zr O O O O Zr O Na Zr Zr Zr O Na O O Zr O O O O O", "tags": "100000100111101010100010000011111100110000011010001111111110111101101000122212212212222111111221112121211212122211211122211221112212212111221221111111111111111111111", "positions_angstrom": [[4.312, 6.219, 11.999], [4.351, 6.326, 8.826], [2.448, 8.462, 7.978], [2.838, 4.144, 6.138], [7.627, 9.33, 5.28], [5.653, 1.527, 7.727], [5.056, 0.846, 9.085], [7.677, 0.293, 5.974], [6.146, 0.677, 6.408], [9.146, 4.522, 13.713], [5.661, 5.255, 12.054], [3.925, 6.325, 10.374], [4.796, 7.71, 12.513], [7.079, 5.138, 6.08], [7.997, 0.677, 11.919], [1.261, 4.443, 6.387], [5.58, 5.677, 17.956], [0.442, 7.311, 6.328], [3.209, 10.281, 11.001], [1.574, 8.473, 6.594], [0.241, 3.421, 5.586], [9.214, 2.897, 5.902], [8.654, 6.277, 12.193], [8.537, 1.519, 5.243], [8.112, 7.9, 5.91], [5.745, 7.101, 8.668], [7.882, 7.853, 7.531], [10.353, 6.924, 7.779], [1.704, 3.414, 10.517], [10.491, 1.388, 11.859], [0.24, 7.314, 9.349], [9.049, 1.646, 11.191], [8.346, 7.652, 11.087], [0.715, 5.918, 10.065], [7.291, 6.694, 8.52], [4.309, 4.074, 6.816], [7.974, 6.586, 14.714], [7.272, 9.758, 11.707], [3.362, 9.729, 8.326], [4.557, 2.524, 7.128], [8.149, 4.062, 5.518], [8.451, 0.153, 7.392], [8.473, 1.536, 8.26], [9.823, 8.003, 10.459], [3.85, -0.028, 9.648], [7.405, 5.312, 7.672], [1.46, 8.353, 9.239], [3.285, 7.091, 7.892], [7.002, 2.208, 8.33], [9.685, 7.836, 5.476], [5.008, 9.14, 13.208], [9.212, 6.161, 13.765], [7.898, 6.449, 9.974], [5.042, 7.314, 16.102], [8.428, 3.139, 11.306], [0.779, 1.074, 13.227], [3.325, 0.799, 14.208], [9.176, 1.228, 9.649], [2.365, 1.492, 13.071], [4.376, 4.826, 8.25], [4.695, 5.797, 16.635], [3.028, 5.846, 12.818], [8.362, 2.872, 18.89], [1.2, 4.491, 9.575], [0.984, 4.418, 8.007], [7.612, 2.096, 16.245], [5.972, 9.195, 14.489], [9.368, 2.627, 7.5], [0.196, 6.636, 14.123], [7.318, 6.586, 5.345], [1.026, 5.926, 5.75], [5.529, 4.662, 5.89], [1.36, 9.577, 19.513], [4.044, 5.996, 21.868], [6.531, 0.75, 23.627], [4.044, 9.496, 21.87], [6.509, 2.368, 19.453], [6.573, 5.996, 21.67], [1.326, 5.992, 21.691], [5.854, 4.188, 20.054], [6.53, 4.247, 23.624], [3.731, 0.742, 23.688], [0.368, 2.635, 18.177], [8.971, 7.744, 23.69], [1.285, 4.243, 23.647], [6.531, 7.752, 23.62], [9.3, 2.489, 21.876], [10.213, 1.013, 16.43], [6.502, 9.297, 19.352], [3.92, 0.781, 18.331], [5.287, 0.737, 19.968], [0.217, 4.314, 20.074], [8.067, 8.567, 12.514], [6.573, 9.503, 21.666], [2.582, 5.993, 23.271], [8.713, 9.542, 15.29], [1.767, 6.018, 19.647], [9.623, 4.329, 18.324], [10.418, 0.741, 22.17], [9.418, 1.042, 18.34], [7.824, 9.494, 23.255], [4.946, 9.544, 17.883], [1.327, 9.494, 21.69], [8.321, 5.788, 18.572], [7.47, 8.478, 17.621], [2.582, 2.492, 23.27], [9.956, 7.542, 16.517], [10.415, 4.241, 22.173], [5.323, 7.692, 20.01], [7.823, 5.994, 23.257], [2.582, 9.493, 23.271], [9.3, 9.492, 21.874], [2.38, 9.956, 17.771], [2.644, 0.787, 19.908], [6.575, 2.492, 21.668], [1.772, 2.69, 19.658], [2.47, 0.926, 15.579], [5.74, 10.07, 12.096], [7.823, 2.49, 23.256], [3.731, 7.743, 23.687], [5.162, 4.246, 22.151], [3.445, 8.232, 17.241], [6.547, 6.106, 19.582], [1.328, 2.487, 21.688], [4.046, 2.494, 21.872], [9.267, 7.666, 18.462], [5.79, 2.709, 15.667], [2.804, 4.374, 19.747], [5.161, 7.747, 22.149], [5.163, 0.746, 22.15], [3.593, 9.756, 13.75], [1.286, 7.745, 23.648], [8.969, 4.24, 23.688], [0.209, 7.738, 20.01], [10.416, 7.744, 22.173], [7.874, 7.881, 19.941], [10.572, 0.776, 19.996], [10.214, 9.561, 18.15], [1.287, 0.745, 23.648], [8.973, 0.74, 23.689], [1.735, 4.303, 15.569], [9.301, 5.993, 21.878], [3.73, 4.245, 23.686], [2.77, 2.384, 17.816], [1.116, 6.207, 15.976], [7.013, 3.267, 14.026], [9.724, 4.027, 16.332], [0.616, 10.1, 13.866], [4.969, 4.505, 15.725], [1.365, 2.508, 16.279], [2.61, 7.814, 19.105], [1.93, 8.017, 13.001], [7.423, 4.44, 12.409], [10.574, 9.504, 15.796], [8.902, 2.855, 14.978], [7.405, 8.92, 10.318], [2.003, 3.923, 12.798], [7.671, 0.466, 19.108], [4.706, 1.573, 14.506], [7.262, 8.243, 15.586], [0.24, 2.231, 14.264], [0.559, 5.855, 18.019], [5.429, 2.145, 17.714], [1.927, 8.12, 15.855], [3.111, 6.112, 17.073]]}, "run_times": ["melt and quench of 2 cells with the learned potential PET-MAD, 64 runs (165 atoms): 2,110 to 6,546 s each on 4 vCPUs (AMD EPYC, Intel Xeon).", "r²SCAN relaxation, 128 runs (165 atoms): 109 to 1,124 s each on 16 vCPUs (AMD EPYC, Intel Xeon).", "HSE06 single point, 4 runs (165 atoms): 453 to 757 s each on 16 vCPUs (AMD EPYC)."]}